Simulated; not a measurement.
{"case": "Cl as an interstitial at the interface of TiGe₂(010) on Ge(001)", "method": "The results below are calculated by density functional theory, and not measured. Each follows the name of its functional. The learned potential PET-MAD relaxed 336 starting structures. From its lowest, the roomiest holes and displacements of the best, r²SCAN in our DFT code (PAW, 500 eV, Gaussian smearing of 0.1 eV) relaxed 37 to 0.02 eV/Å on a shifted 3×3 k-mesh, and gave the listed sites' values on 5×5. The slab has a dipole correction. Its two ends are held, at the distance that PET-MAD's relaxation or else the clean cell gave, unless r²SCAN's stress across it was over 0.3 GPa and so reset that. HSE06, also in our DFT code, ran on the whole cell at r²SCAN's structures. Its value is its difference from r²SCAN on 2×2, added to r²SCAN's. Taking that on 2×2 with another shift instead moves the energies and shifts that are given by up to 0.02 eV. For 4 of HSE06's sites our DFT code warned that a state with a gap or unpaired electrons might lie lower, which wasn't pursued. Band edges are the bulk crystal's in the same functional, placed in the cell by the potential at its atoms. A site has spin only where a moment is given. Nothing has spin–orbit coupling.", "check_against_measurements": "This method failed its check against measurements: r²SCAN missed 14 segregation and partition energies at silicides and germanides by 0.46 eV (root mean square), against 0.28 eV for guessing zero, though nearly all of those rest on one study each and about half weren't at equilibrium. Its shifts at the lowest site missed 22 measured changes in the effective barrier, mostly at unknown densities of dopant, by 0.26 eV, against 0.29 eV for guessing no change, and had the right sign for only 11 of the 15 that were 0.1 eV or more. No measurement tested the segregation energy from the semiconductor's interior, which site is lowest, the barriers themselves, or any value in HSE06 or at the lower density.", "numerical_checks": "In 24 cases at contacts, r²SCAN single points in VASP came within 0.08 eV of our DFT code's for one segregation energy each and any shift, and a finer k-mesh moved those by up to 0.04 eV. A longer search found no lower site for that energy but for a form of Se in Si that only a dense sheet can take. A slab thinner by a fifth moved four dopants' energies at one contact by up to 0.07 eV from the semiconductor's interior and 0.13 eV from the metal's.", "limits": "This is one ordered interface at 0 K, with one dopant atom in each cell. It has no steps, dislocations, vacancies, clusters or second phases, which can dominate a real sample, and nothing tests whether so much of the dopant would dissolve.", "interface": "Calculated figures here are r²SCAN's, unless another method is named. TiGe₂ (C54, space group Fddd, with a = 8.62, b = 5.04 and c = 8.75 Å before straining) is laid with its (010) face on Ge(001), and its [1 0 0] direction along the semiconductor's [3 1 0]. The semiconductor has r²SCAN's own lattice, and the contact is strained to fit it, by +4.1% along that direction and +2.6% across it. That leaves it under a mean tension of 5.4 GPa, which a relaxed film lacks. That stress lowers a dopant's energy inside the contact by about 0.17 eV for each 5 Å³ that it adds, and does the opposite for one that shrinks the crystal. This orientation was picked because it fits a small cell, and needn't be the one in which a real film grows. The Ge ends in a plane of 5 Ge, with 1 bond between those atoms. The next plane has 2 Ge and 1 Ti, and the one over it 3 Ge and 2 Ti. At the interface, 3 Ge and 1 Ti lie off the contact's own sites, and are counted with it. The bonds from the semiconductor to the contact, up to 1.2 times the sum of the covalent radii, are 10 Ge–Ti of 2.63 to 3.35 Å and 5 Ge–Ge of 2.53 to 2.79 Å. The slab has 30 Å of the semiconductor under 16 Å of the contact. The contact's far face is held on the strained crystal's sites, and is covered by 2 hydrogen atoms, since it turned magnetic when bare. The clean slab is calculated without spin, though r²SCAN would give that face moments of up to 0.3 μB an atom. Hydrogen closes every bond of the semiconductor's far face. The learned potential PET-MAD searched over where each crystal ends and how the two lie, with single atoms of Ti and Ge added or removed, and r²SCAN relaxed 10 of its lowest structures. The lowest of those was taken. Short anneals with that potential then found no lower arrangement of the same atoms. The search may have missed a lower structure, and kept only abrupt ones, so any mixing or further reaction of the two crystals is left out. The structure wasn't compared with a measured one.", "definitions": "The segregation energy is that of the cell with Cl on the lowest site found at the interface, less that with it on the lowest found in one side's interior, both as an interstitial. It is negative where the dopant prefers the interface, which reaches from about 2.6 Å under the boundary to 3.3 Å over it. The boundary is the height at which Ge, below, meets TiGe₂. The energies in sites count from that lowest site at the interface. Every cell is neutral and has one dopant, so in an interior too the dopants form a sheet. Its carriers can pass to the other side, 1 to 2 nm away, so that reference isn't a bulk crystal's at a set Fermi level. The shift is the doped cell's barrier for electrons less the clean cell's, from the electrostatic potential at the deep atoms of each side, so that it includes any band bending in the first 1 to 2 nm. The barrier for holes changes by as much the other way. A barrier lies between the Fermi level and a band edge of bulk Ge, and is negative where the Fermi level is in that band. Cl was also tried in place of Ge or Ti, with DFT only where the potential put that near the lowest. Sites that replace different atoms are compared at the chemical potentials that the crystals Ge and TiGe₂ set.", "warnings": ["In r²SCAN the fit leaves TiGe₂ under a mean tension of 5.4 GPa, which can move a misfitting dopant's energy there by tenths of an eV from a relaxed film's.", "There is no value at a lower density, so how far the results are from a lone dopant's is untested.", "Some of these results are doubtful; see the notes after them."], "dopant_density_in_1e14_per_cm2": 1.24, "segregation_energy_eV": {"from the interior of Ge": {"r2SCAN": -3.16, "HSE06": -3.04}, "from the interior of TiGe₂": {"r2SCAN": -3.71, "HSE06": -3.79}}, "electron_barrier_shift_eV": {"r2SCAN": -0.02, "HSE06": -0.05}, "lowest_site_at_the_interface": {"relaxed_in": "r2SCAN", "place": "the interface", "sort": "as an interstitial", "height_over_the_boundary_A": 0.7, "neighbours": "3 Ti at 2.46 to 2.51 Å", "largest_move_of_another_atom_A": 2.7}, "partition_energy_eV": {"inside TiGe₂ less inside Ge": {"r2SCAN": 0.55, "HSE06": 0.75}}, "barriers_eV": {"r2SCAN": {"clean": {"for electrons": 0.32, "for holes": 0.03}, "doped": {"for electrons": 0.3, "for holes": 0.05}}, "HSE06": {"clean": {"for electrons": 0.59, "for holes": 0.16}, "doped": {"for electrons": 0.54, "for holes": 0.21}}}, "over_all_sorts_of_site_in_r2SCAN": {"lowest_sort": {"at the interface": "in place of Ge", "inside Ge": "as an interstitial", "inside TiGe₂": "in place of Ge"}, "segregation_energy_eV": {"from the interior of Ge": -3.31, "from the interior of TiGe₂": -1.77}, "electron_barrier_shift_eV": 0.0}, "sites": [{"relaxed_in": "r2SCAN", "place": "the interior of Ge", "sort": "as an interstitial", "height_over_the_boundary_A": -16.9, "neighbours": "2 Ge at 2.28 to 2.29 Å", "largest_move_of_another_atom_A": 0.8, "counts_as_the_interface": false, "energy_eV": {"r2SCAN": 3.16, "HSE06": 3.04}, "raises_the_upper_ends_levels_against_the_lowers_by_eV": {"r2SCAN": 0.61}}, {"relaxed_in": "r2SCAN", "place": "the interface", "sort": "as an interstitial", "height_over_the_boundary_A": -0.1, "neighbours": "1 Ge at 2.33 Å and 1 Ti at 2.54 Å", "largest_move_of_another_atom_A": 1.3, "counts_as_the_interface": true, "energy_eV": {"r2SCAN": 0.48}, "electron_barrier_shift_eV": {"r2SCAN": 0.03}}, {"relaxed_in": "r2SCAN", "place": "the interface", "sort": "as an interstitial", "height_over_the_boundary_A": 0.6, "neighbours": "2 Ti at 2.45 Å", "largest_move_of_another_atom_A": 1.0, "counts_as_the_interface": true, "energy_eV": {"r2SCAN": 0.7}, "electron_barrier_shift_eV": {"r2SCAN": 0.04}}, {"relaxed_in": "r2SCAN", "place": "the first atomic layer of TiGe₂", "sort": "in place of Ge", "height_over_the_boundary_A": 0.6, "neighbours": "3 Ti at 2.42 to 2.47 Å", "replaces_atom": 151, "moved_off_that_site_A": 0.6, "counts_as_the_interface": true, "energy_eV": {"r2SCAN": -0.15, "HSE06": -0.13}, "electron_barrier_shift_eV": {"r2SCAN": 0.0, "HSE06": 0.0}}, {"relaxed_in": "r2SCAN", "place": "the interface", "sort": "as an interstitial", "height_over_the_boundary_A": 0.7, "neighbours": "3 Ti at 2.46 to 2.51 Å", "largest_move_of_another_atom_A": 2.7, "counts_as_the_interface": true, "energy_eV": {"r2SCAN": 0.0, "HSE06": 0.0}, "electron_barrier_shift_eV": {"r2SCAN": -0.02, "HSE06": -0.05}}, {"relaxed_in": "r2SCAN", "place": "the interface", "sort": "as an interstitial", "height_over_the_boundary_A": 0.7, "neighbours": "2 Ti at 2.40 to 2.46 Å", "largest_move_of_another_atom_A": 2.9, "counts_as_the_interface": true, "energy_eV": {"r2SCAN": 0.49}, "electron_barrier_shift_eV": {"r2SCAN": 0.02}}, {"relaxed_in": "r2SCAN", "place": "the interior of TiGe₂", "sort": "as an interstitial", "height_over_the_boundary_A": 6.1, "neighbours": "2 Ti at 2.24 to 2.32 Å and 1 Ge at 2.43 Å", "largest_move_of_another_atom_A": 0.8, "counts_as_the_interface": false, "energy_eV": {"r2SCAN": 3.71, "HSE06": 3.79}}, {"relaxed_in": "r2SCAN", "place": "the interior of TiGe₂", "sort": "in place of Ge", "height_over_the_boundary_A": 7.7, "neighbours": "4 Ti at 2.59 to 2.82 Å", "replaces_atom": 154, "counts_as_the_interface": false, "energy_eV": {"r2SCAN": 1.62}}, {"relaxed_in": "r2SCAN", "place": "the interior of TiGe₂", "sort": "in place of Ge", "height_over_the_boundary_A": 10.1, "neighbours": "5 Ti at 2.64 to 3.15 Å and 3 Ge at 2.90 to 2.99 Å", "replaces_atom": 161, "counts_as_the_interface": false, "energy_eV": {"r2SCAN": 1.63}}], "change_in_an_electrons_potential_energy": {"about": "In r²SCAN, with the dopant on that lowest site: the median over the other atoms in slices of 4 Å, against the deep atoms of Ge.", "height_over_the_boundary_A": [-30, -26, -22, -18, -14, -10, -6, -2, 2, 6, 10, 14, 16], "eV": [0.0, 0.0, 0.0, 0.0, 0.0, 0.0, -0.01, -0.04, 0.02, 0.04, 0.03, 0.03, 0.02]}, "structures": {"about": "Cartesian positions in Å, both relaxed in r²SCAN. The doped one has the lowest site at the interface, and began with the dopant in a hole of the clean one. Atoms count from 1.", "cell": [[4.013, 8.0261, 0.0], [-8.0261, 4.013, 0.0], [0.0, 0.0, 62.6344]], "boundary_z": 38.1, "held_atoms": [1, 2, 8, 9, 15, 16, 22, 23, 29, 30, 36, 37, 38, 39, 40, 41, 42, 43, 44, 45, 169, 172, 173, 174, 175, 176, 193, 196, 197, 198, 199, 200, 201, 202], "clean": ["Ge -4.317 3.997 7.883", "Ge -3.966 6.003 9.213", "Ge -1.964 1.995 10.626", "Ge -2.014 4.001 12.040", "Ge 4.006 8.014 13.456", "Ge -0.001 1.995 14.873", "Ge -2.007 10.021 16.292", "Ge -4.317 8.010 7.883", "Ge -3.966 10.017 9.213", "Ge -1.964 6.008 10.626", "Ge -2.014 8.014 12.040", "Ge -0.007 4.001 13.456", "Ge -0.001 6.008 14.874", "Ge -6.020 6.008 16.291", "Ge 3.709 8.010 7.883", "Ge 0.047 1.990 9.213", "Ge -1.964 10.021 10.626", "Ge -6.027 4.001 12.040", "Ge -0.007 8.014 13.456", "Ge -0.001 10.021 14.874", "Ge 2.006 6.008 16.291", "Ge -0.304 3.997 7.883", "Ge 0.047 6.003 9.213", "Ge -5.977 6.008 10.626", "Ge 1.999 4.001 12.040", "Ge -4.020 4.001 13.456", "Ge -4.014 6.008 14.874", "Ge -2.007 1.995 16.292", "Ge -0.304 8.010 7.883", "Ge -3.966 1.990 9.213", "Ge 2.049 6.008 10.626", "Ge 1.999 8.014 12.040", "Ge -4.020 8.014 13.456", "Ge -4.014 10.021 14.874", "Ge -2.007 6.008 16.291", "H -5.823 3.997 7.619", "H -3.665 3.997 6.500", "H -3.666 8.010 6.500", "H -5.823 8.010 7.619", "H 2.203 8.009 7.619", "H -7.678 3.997 6.500", "H 0.348 3.996 6.500", "H -1.811 3.996 7.618", "H -1.810 8.010 7.618", "H 0.349 8.010 6.500", "Ge -6.020 4.001 17.710", "Ge 0.000 8.014 19.128", "Ge 0.000 10.021 20.545", "Ge 2.007 6.007 21.965", "Ge 2.007 8.015 23.382", "Ge -4.010 8.015 24.800", "Ge -4.016 10.021 26.219", "Ge -2.008 6.006 27.638", "Ge -2.018 8.019 29.048", "Ge 0.001 4.002 30.498", "Ge -6.020 8.014 17.710", "Ge -4.013 4.002 19.128", "Ge -4.013 6.008 20.547", "Ge -2.007 1.995 21.964", "Ge -2.006 4.001 23.383", "Ge -4.014 12.027 24.801", "Ge 0.003 1.993 26.221", "Ge -2.008 10.024 27.632", "Ge -6.008 4.004 29.050", "Ge -0.017 8.014 30.459", "Ge 2.006 8.014 17.710", "Ge -4.014 8.014 19.128", "Ge -4.013 10.020 20.546", "Ge -2.005 6.008 21.965", "Ge -2.003 8.015 23.383", "Ge 0.000 4.000 24.803", "Ge 0.001 6.005 26.223", "Ge -6.013 6.011 27.638", "Ge -6.019 8.008 29.071", "Ge -4.001 3.992 30.476", "Ge -2.007 4.001 17.709", "Ge -4.013 12.027 19.128", "Ge 0.000 1.995 20.546", "Ge -2.005 10.020 21.964", "Ge -6.020 4.000 23.383", "Ge 0.003 8.013 24.804", "Ge 0.003 10.022 26.220", "Ge 2.006 6.001 27.644", "Ge 2.003 8.010 29.054", "Ge -4.011 8.012 30.490", "Ge -2.007 8.014 17.710", "Ge 0.000 4.001 19.128", "Ge 0.001 6.008 20.546", "Ge -6.020 6.007 21.965", "Ge -6.019 8.014 23.384", "Ge -4.013 4.001 24.800", "Ge -4.011 6.009 26.216", "Ge -2.003 1.994 27.640", "Ge -1.997 4.001 29.061", "Ge -4.005 12.033 30.455", "Ge -0.012 6.030 31.899", "Ge -6.019 6.008 33.293", "Ge 2.021 4.071 34.597", "Ge -4.032 3.972 36.150", "Ge -4.679 6.112 37.391", "Ge -0.001 10.005 31.891", "Ge 2.011 6.103 33.287", "Ge 2.022 8.025 34.861", "Ge -4.071 8.090 36.052", "Ge -3.947 9.937 37.687", "Ge -3.998 5.991 31.902", "Ge -2.025 1.942 33.332", "Ge -1.991 3.926 34.753", "Ge -7.962 3.998 36.287", "Ge 0.751 2.034 37.564", "Ge -4.007 10.044 31.882", "Ge -2.000 5.974 33.351", "Ge -2.002 8.006 34.742", "Ge 0.090 3.965 36.077", "Ge -0.496 5.888 37.532", "Ge -0.013 1.975 31.902", "Ge -2.004 10.008 33.308", "Ge -6.051 3.995 34.725", "Ge -0.050 8.008 36.244", "Ge -0.344 10.064 37.753", "Ti -0.014 3.881 39.415", "Ti -3.162 2.598 40.757", "Ge -3.361 7.160 39.473", "Ge -5.125 4.193 39.696", "Ge -3.938 11.233 40.814", "Ge -6.399 6.238 40.622", "Ti 1.880 7.693 42.160", "Ti -1.082 6.689 43.173", "Ge -5.523 3.022 42.038", "Ge -2.810 8.366 42.038", "Ge -5.832 7.307 43.230", "Ge -4.474 9.988 43.286", "Ti -0.130 3.659 44.441", "Ge -3.470 6.980 44.469", "Ge -4.815 4.372 44.485", "Ti -2.197 9.710 39.639", "Ti -5.111 8.637 40.775", "Ge 2.001 8.142 39.625", "Ge 1.743 5.841 38.697", "Ge -1.727 5.338 40.879", "Ge -0.437 8.145 40.802", "Ti -4.151 5.683 41.913", "Ti -7.201 4.676 43.215", "Ge 0.620 5.046 41.954", "Ge -0.767 2.286 41.853", "Ge 0.185 9.393 43.241", "Ge -2.478 3.963 43.213", "Ti -2.136 9.692 44.517", "Ge -1.471 0.998 44.505", "Ge 1.209 6.349 44.527", "Ge -1.886 2.265 38.481", "Ti -2.751 4.735 38.621", "Ti -3.149 2.679 45.737", "Ge -3.812 11.367 45.736", "Ge -6.510 6.018 45.738", "Ti 1.873 7.686 46.969", "Ti -1.136 6.676 48.206", "Ge -5.481 3.017 46.973", "Ge -2.818 8.325 46.977", "Ge -5.819 7.342 48.217", "Ge -4.470 10.018 48.205", "Ti -0.133 3.666 49.464", "Ti -3.140 2.665 50.707", "Ge -3.474 6.982 49.465", "Ge -4.813 4.366 49.461", "Ge -3.784 11.350 50.739", "Ge -6.511 6.014 50.738", "Ti 1.876 7.683 51.925", "Ti -1.133 6.675 53.171", "Ge -5.412 3.094 51.994", "Ge -2.873 8.256 52.000", "Ge -5.812 7.353 53.171", "Ge -4.481 10.014 53.172", "Ti -0.128 3.669 54.413", "Ge -3.476 7.004 54.413", "Ge -4.807 4.343 54.413", "Ti -5.145 8.658 45.739", "Ge -1.781 5.321 45.715", "Ge -0.474 8.031 45.747", "Ti -4.140 5.678 46.951", "Ti -7.155 4.675 48.215", "Ge 0.546 5.006 46.987", "Ge -0.812 2.326 46.987", "Ge 0.191 9.363 48.213", "Ge -2.468 4.010 48.212", "Ti -2.142 9.683 49.463", "Ti -5.145 8.686 50.708", "Ge -1.475 0.959 49.459", "Ge 1.210 6.379 49.458", "Ge -1.776 5.330 50.738", "Ge -0.495 8.020 50.738", "Ti -4.143 5.674 51.929", "Ti -7.153 4.669 53.171", "Ge 0.606 5.098 51.992", "Ge -0.866 2.237 51.996", "Ge 0.208 9.360 53.171", "Ge -2.475 3.995 53.172", "Ti -2.135 9.689 54.413", "Ge -1.470 0.984 54.413", "Ge 1.213 6.350 54.413", "H -0.134 3.675 56.134", "H -2.142 9.676 56.134"], "doped": ["Ge -4.317 3.997 7.421", "Ge -3.966 6.003 8.751", "Ge -1.964 1.947 10.163", "Ge -2.015 3.942 11.576", "Ge 4.004 7.920 12.992", "Ge -0.003 1.888 14.409", "Ge -2.010 9.879 15.827", "Ge -4.317 8.010 7.421", "Ge -3.966 10.017 8.751", "Ge -1.964 5.960 10.163", "Ge -2.015 7.955 11.576", "Ge -0.009 3.907 12.992", "Ge -0.003 5.901 14.410", "Ge -6.023 5.866 15.826", "Ge 3.709 8.010 7.421", "Ge 0.047 1.990 8.750", "Ge -1.964 9.973 10.163", "Ge -6.028 3.942 11.576", "Ge -0.009 7.920 12.992", "Ge -0.003 9.914 14.409", "Ge 2.003 5.866 15.827", "Ge -0.304 3.997 7.420", "Ge 0.047 6.003 8.750", "Ge -5.977 5.960 10.163", "Ge 1.998 3.942 11.576", "Ge -4.022 3.907 12.992", "Ge -4.016 5.901 14.409", "Ge -2.010 1.853 15.827", "Ge -0.304 8.010 7.420", "Ge -3.966 1.990 8.751", "Ge 2.049 5.960 10.163", "Ge 1.998 7.955 11.576", "Ge -4.022 7.920 12.992", "Ge -4.016 9.914 14.410", "Ge -2.010 5.866 15.827", "H -5.823 3.997 7.156", "H -3.665 3.997 6.038", "H -3.666 8.010 6.038", "H -5.823 8.010 7.157", "H 2.203 8.009 7.157", "H -7.678 3.997 6.038", "H 0.348 3.996 6.038", "H -1.811 3.996 7.156", "H -1.810 8.010 7.155", "H 0.349 8.010 6.038", "Ge -6.024 3.847 17.245", "Ge -0.004 7.825 18.662", "Ge -0.004 9.819 20.080", "Ge 2.001 5.769 21.498", "Ge 2.000 7.764 22.915", "Ge -4.015 7.728 24.330", "Ge -4.016 9.720 25.749", "Ge -2.016 5.678 27.172", "Ge -2.019 7.676 28.586", "Ge -0.010 3.620 30.014", "Ge -6.023 7.860 17.244", "Ge -4.017 3.812 18.662", "Ge -4.017 5.806 20.081", "Ge -2.011 1.757 21.498", "Ge -2.011 3.752 22.916", "Ge -4.020 11.740 24.333", "Ge -0.010 1.695 25.752", "Ge -2.011 9.692 27.169", "Ge -6.021 3.663 28.587", "Ge -0.003 7.612 29.988", "Ge 2.003 7.860 17.245", "Ge -4.017 7.824 18.662", "Ge -4.017 9.818 20.081", "Ge -2.010 5.770 21.497", "Ge -2.009 7.763 22.915", "Ge -0.006 3.716 24.336", "Ge -0.005 5.711 25.756", "Ge -6.027 5.673 27.163", "Ge -6.032 7.658 28.588", "Ge -4.018 3.625 30.010", "Ge -2.011 3.847 17.244", "Ge -4.017 11.837 18.662", "Ge -0.004 1.792 20.080", "Ge -2.010 9.783 21.498", "Ge -6.025 3.751 22.917", "Ge -0.004 7.729 24.336", "Ge -0.004 9.724 25.754", "Ge 2.007 5.665 27.168", "Ge 2.009 7.656 28.585", "Ge -4.028 7.633 30.004", "Ge -2.010 7.860 17.245", "Ge -0.004 3.811 18.661", "Ge -0.004 5.805 20.079", "Ge -6.024 5.770 21.499", "Ge -6.025 7.764 22.918", "Ge -4.017 3.715 24.333", "Ge -4.018 5.710 25.749", "Ge -2.013 1.660 27.176", "Ge -2.013 3.659 28.592", "Ge -4.010 11.656 30.009", "Ge -0.024 5.611 31.438", "Ge -6.013 5.615 32.839", "Ge 2.025 3.650 34.232", "Ge -4.134 3.423 35.683", "Ge -4.653 5.523 36.918", "Ge 0.008 9.604 31.390", "Ge 1.984 5.659 32.848", "Ge 1.947 7.628 34.349", "Ge -3.998 7.634 35.685", "Ge -3.784 9.617 37.164", "Ge -4.005 5.622 31.435", "Ge -2.035 1.561 32.858", "Ge -2.043 3.500 34.337", "Ge -7.959 3.485 35.552", "Ge 0.846 1.493 36.707", "Ge -4.035 9.634 31.414", "Ge -2.014 5.534 32.894", "Ge -1.983 7.537 34.295", "Ge 0.035 3.612 35.683", "Ge -0.223 5.510 37.249", "Ge -0.011 1.607 31.443", "Ge -1.999 9.502 32.773", "Ge -6.014 3.493 34.096", "Ge -0.064 7.608 35.877", "Ge -0.743 9.586 37.276", "Ti -0.096 3.902 39.612", "Ti -3.124 3.004 40.805", "Ge -3.492 7.461 39.464", "Ge -4.911 4.338 39.438", "Ge -3.923 11.245 40.963", "Ge -6.421 6.300 40.739", "Ti 1.829 7.845 42.135", "Ti -1.083 6.881 43.245", "Ge -5.460 3.234 41.993", "Ge -2.734 8.457 41.925", "Ge -5.792 7.491 43.263", "Ge -4.493 10.037 43.315", "Ti -0.121 3.782 44.467", "Ge -3.456 7.092 44.482", "Ge -4.796 4.500 44.486", "Ti -2.154 9.892 39.450", "Ti -5.180 8.824 40.836", "Ge 1.908 7.423 39.545", "Ge 2.047 5.243 38.365", "Ge -1.683 5.634 40.897", "Ge -0.265 8.488 40.622", "Ti -4.143 5.821 41.900", "Ti -7.183 4.812 43.221", "Ge 0.571 5.264 41.963", "Ge -0.817 2.401 41.898", "Ge 0.168 9.541 43.248", "Ge -2.436 4.137 43.213", "Ti -2.130 9.811 44.506", "Ge -1.485 1.139 44.491", "Ge 1.221 6.492 44.540", "Ge 0.635 0.668 38.982", "Ti -2.547 5.273 38.612", "Ti -3.138 2.808 45.744", "Ge -3.799 11.491 45.734", "Ge -6.500 6.114 45.744", "Ti 1.885 7.779 46.982", "Ti -1.125 6.768 48.214", "Ge -5.478 3.103 46.976", "Ge -2.807 8.427 46.977", "Ge -5.806 7.419 48.227", "Ge -4.459 10.095 48.210", "Ti -0.120 3.716 49.462", "Ti -3.132 2.719 50.712", "Ge -3.465 7.047 49.463", "Ge -4.805 4.427 49.464", "Ge -3.775 11.398 50.737", "Ge -6.504 6.057 50.742", "Ti 1.888 7.704 51.934", "Ti -1.133 6.675 53.171", "Ge -5.407 3.115 51.995", "Ge -2.866 8.277 52.000", "Ge -5.812 7.353 53.171", "Ge -4.481 10.014 53.172", "Ti -0.128 3.669 54.413", "Ge -3.476 7.004 54.413", "Ge -4.807 4.343 54.413", "Ti -5.141 8.775 45.741", "Ge -1.770 5.446 45.744", "Ge -0.459 8.153 45.751", "Ti -4.130 5.763 46.954", "Ti -7.151 4.762 48.220", "Ge 0.555 5.101 46.992", "Ge -0.805 2.418 46.993", "Ge 0.201 9.449 48.225", "Ge -2.463 4.089 48.219", "Ti -2.127 9.742 49.469", "Ti -5.137 8.739 50.713", "Ge -1.469 1.020 49.462", "Ge 1.220 6.435 49.462", "Ge -1.766 5.374 50.738", "Ge -0.485 8.058 50.738", "Ti -4.130 5.695 51.935", "Ti -7.153 4.669 53.171", "Ge 0.610 5.117 51.992", "Ge -0.860 2.260 52.000", "Ge 0.208 9.360 53.171", "Ge -2.475 3.995 53.172", "Ti -2.135 9.689 54.413", "Ge -1.470 0.984 54.413", "Ge 1.213 6.350 54.413", "H -0.134 3.675 56.134", "H -2.142 9.676 56.134", "Cl -2.035 2.823 38.552"]}, "notes_on_the_results": {"warnings": ["At the interface r²SCAN puts Cl 0.15 eV lower in place of Ge, so the main values aren't those of its lowest site.", "In r²SCAN the Fermi level of the clean cell lies at or past a band edge of Ge. Carriers then limit the shift, which depends on the method's gap and the slab's thickness.", "Inside TiGe₂, r²SCAN puts Cl 2.09 eV lower in place of Ge, so the main value from there isn't counted from its lowest site."]}, "run_times": ["r²SCAN relaxation in our DFT code, 63 runs (202 to 203 atoms): 408 to 2,616 s each on 32 vCPUs (AMD EPYC, Intel Xeon).", "search of the dopant's sites with the learned potential PET-MAD (202 atoms): 852 s on 16 vCPUs (Intel Xeon).", "r²SCAN single point in our DFT code, 11 runs (2 to 203 atoms): 5 to 468 s each on 16 vCPUs (AMD EPYC).", "r²SCAN relaxation in our DFT code, 4 runs (203 atoms): 1,045 to 2,343 s each on 60 vCPUs (AMD EPYC, Intel Xeon).", "run in our DFT code that needed a larger machine, 4 runs (202 to 203 atoms): 590 to 3,865 s each on 60 vCPUs (Intel Xeon).", "r²SCAN single point in our DFT code, 11 runs (202 to 203 atoms): 331 to 1,579 s each on 32 vCPUs (AMD EPYC).", "HSE06 single point in our DFT code, 10 runs (202 to 203 atoms): 424 to 639 s each on 60 vCPUs (AMD EPYC, Intel Xeon).", "HSE06 single point in our DFT code (2 atoms): 7 s on 16 vCPUs (AMD EPYC).", "r²SCAN band edges of a bulk crystal in our DFT code, 2 runs (2 atoms): 6 to 7 s each on 16 vCPUs (AMD EPYC).", "HSE06 band edges of a bulk crystal in our DFT code (2 atoms): 9 s on 16 vCPUs (AMD EPYC)."]}